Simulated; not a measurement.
{"formula": "SrPd3In3", "space_group": "P6_3/m", "property": "optical response and colour of a metal", "method": {"name": "r²SCAN", "program": "dft", "known_error": "In our tests on 21 metals, its reflectance near 633 nm missed the measured one by 4 percentage points in the median, but by 19 to 28 in copper, TiN and AuAl₂, and in an earlier test by 38 in VN."}, "notes": ["The spectrum is that of independent particles, without local fields or spin–orbit coupling. The free electrons' damping isn't calculated, but taken as 0.1 eV. The transitions between bands are smeared by 0.1 eV, and their lifetimes, which would smooth peaks and dips, are left out.", "A reflectance is a flat surface's at normal incidence, and the colour is that of its mirror reflection in daylight. They and ε are means over polarisations. The film is free-standing and has that mean ε, and the sunlight is AM1.5G. The sphere is far smaller than the wavelength, and a value for a range is a mean over photon energy.", "The lowest plasmon is taken as the first energy at which ε₁ rises through zero with an ε₂ under 2, or under 5 if that zero is sharp. The strongest peak of energy loss can lie far higher."], "values": {"unscreened_plasma_energy_of_free_electrons_eV": 3.67, "least_unscreened_plasma_energy_over_polarisations_eV": 2.42, "polarisation_of_plasmon_and_onset": "along c", "lowest_plasmon_eV": 7.74, "interband_onset_eV": null, "reflectance_percent": {"450 nm": 54, "550 nm": 67, "633 nm": 70, "650 nm": 70}, "permittivity_at_633_nm": {"ε1": -12, "ε2": 16}, "interband_ε2": {"0.5 eV": 91, "0.75 eV": 56, "1 eV": 52, "1.25 eV": 41, "1.5 eV": 23, "2 eV": 15, "3 eV": 7.5, "5 eV": 4.4}, "plasmonic_quality_−ε1/ε2_at_633_nm": 0.75, "colour_CIELAB": {"L*": 85, "a*": 0, "b*": 11, "C*": 11}, "sunlight_absorbed_by_an_opaque_piece_percent": 33, "daylight_through_a_10_nm_film_percent": 33, "width_of_hyperbolic_range_eV": 0.0, "absorption_of_a_small_sphere_in_water_um2_per_um3": {"400 to 700 nm": 25, "700 to 1350 nm": 3.8}, "mean_interband_ε2_from_800_to_2500_nm": 49}, "structure": {"cell": {"a": 9.074, "c": 4.524}, "sites": [["Sr", "2c", "1/3", "2/3", 0.25], ["Pd", "6h", 0.433, 0.0439, 0.25], ["In", "6h", 0.2992, 0.2498, 0.25]], "relaxed_in": "r²SCAN", "starting_structure": "a calculated one from the Alexandria database"}, "ground_state": {"method": "r²SCAN", "program": "dft", "energy_above_hull_meV_per_atom": 115, "magnetic_order": "none"}, "notes_on_the_results": {"notes": ["The free electrons' plasma energy is 3.67 eV (2.4 across c and 5.4 along c). The plasmon is given for light polarised along c, where the crystal conducts best. With the transitions between bands, the lowest plasmon lies at 7.74 eV, where that polarisation's ε₁ rises through zero and ε₂, with the free electrons' part, is 1.9. By axis, the lowest plasmons are: none under 8 eV (a zero at 0.20 eV is too damped) across c and 7.74 eV along c.", "For light polarised along c, the ε₂ of the transitions between bands is already over 1 at 0.3 eV, the lowest energy that is looked at, so no onset is given. A clear window, in which it stays under 1 just above the plasmon, is looked for only where the plasmon lies under 5 eV.", "At 633 nm, by axis, ε is −10 + 19i across c and −15 + 8.6i along c. Depending on the polarisation, it reflects 65% across c and 79% along c, a contrast of 14 points.", "The absorption of a small sphere of it in water has no strong, clear peak between 0.5 and 5 eV, but rises to 103 μm² per μm³ by 5 eV. The sphere's plasmon needs ε₁ near −3.5 and a small ε₂.", "From 0.76 eV to 1.00 eV, ε₁ is negative for one polarisation and positive for another, and that is the widest of several such stretches. But to count as hyperbolic it has to be larger in size than ε₂ in both, and no such range is 0.05 eV wide. Within that stretch it comes nearest at 0.86 eV, where ε is 5.9 + 51i across c and −35 + 59i along c."]}, "run_times": {"this_property": ["r²SCAN single point with independent-particle optics (14 atoms, 250 k-points, 236 bands, k·p interpolation between the k-points): 4.7 min on 4 vCPUs (Intel Xeon)."]}}